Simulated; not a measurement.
{"formula": "C16H12N4S2", "space_group": "P-1", "property": "relaxed structure and formation energy", "method": {"name": "r²SCAN+rVV10", "program": "dft", "known_error": "On molecular and organic crystals with hydrogen in our tests, none with a Hubbard U, it put 14 formation energies 0.1 eV per atom below their measured enthalpies, and made volumes 5% too small, on average. Its competing phases and elements may have used any of our builds. Put on one zero, their energies agreed within 0.13 meV per atom in nine of ten, but about one magnetic run in fifty ended in another state."}, "notes": ["The hull is built from a list of measured and predicted phases of these elements, in the same method. Most of those were relaxed by a learned potential and then loosely by DFT, which in a few left the potential's cell as it was.", "The formation energy leaves out zero-point energy, which matters with so much hydrogen, and in our tests those of compounds rich in N–H bonds lay 0.06 to 0.19 eV per atom below their measured enthalpies.", "The cohesive energy is relative to free atoms, and not to free molecules.", "An organic compound can lie far above the hull and still keep, since its bonds change only over high barriers.", "The groups are judged by their atoms' distances, and leave out bonds to metals.", "A label such as C1 counts that element's sites, in the structure's order.", "The formation energy is relative to graphite, H₂ molecules, N₂ molecules and orthorhombic S₈.", "Our list of phases has no other structure of this formula, so none was compared."], "caution": "Some of these results are doubtful; see the notes after them.", "values": {"formation_energy_eV_per_atom": -0.008, "energy_above_hull_meV_per_atom": 179, "cohesive_energy_eV_per_atom": 5.21, "band_gap_eV": 1.87, "gap_is_direct": false, "least_direct_gap_eV": 1.91, "density_g_per_cm3": 1.53, "volume_Å3_per_atom": 10.36, "magnetic_order": "none", "covalent_groups_of_non_metals_per_formula_unit": {"C14H8N2": 1, "C2H4N2S2": 1}, "dimensions_of_bonding": 0, "is_polar": false, "nearest_neighbours_Å": {"H–N": 1.02, "C–H": 1.08, "C–N": 1.31, "C–C": 1.36, "C–S": 1.68}, "neighbours": {"C1, C2, C6, C11, C12 and C15": "3 C at 1.40 to 1.43 Å", "C3 and C13": "1 N at 1.31 Å, 1 C at 1.53 Å and 1 S at 1.68 Å", "C4, C8, C9 and C10": "1 H at 1.09 Å, 1 N at 1.33 to 1.34 Å and 1 C at 1.40 Å (N–C–C 123°)", "C5, C7, C14 and C16": "1 H at 1.08 to 1.09 Å and 2 C at 1.36 to 1.43 Å (C–C–C 121°)", "H1 and H12": "1 N at 1.02 Å, facing 1 S at 2.39 to 2.41 Å (N–H···S 113 to 114°)", "H2, H3, H5, H6, H7, H8, H10 and H11": "1 C at 1.08 to 1.09 Å", "H4 and H9": "1 N at 1.03 to 1.04 Å, facing 1 N at 1.83 to 1.88 Å (N–H···N 164 to 167°)", "N1 and N4": "2 H at 1.02 to 1.04 Å (119 to 120° apart) and 1 C at 1.31 Å", "N2 and N3": "2 C at 1.33 to 1.34 Å (120° apart)", "S1 and S2": "1 C at 1.68 Å"}, "lowest_mixture_of_other_formulas": [{"formula": "C", "share_of_atoms": 0.451}, {"formula": "(NH4)2S", "space_group": "Fm-3m", "share_of_atoms": 0.378, "formation_energy_eV_per_atom": -0.377, "structure_is_from": "OQMD"}, {"formula": "C3H6N6", "space_group": "P2_1/c", "share_of_atoms": 0.098, "formation_energy_eV_per_atom": -0.23}, {"formula": "(NH4)2S5", "space_group": "P2_1/c", "share_of_atoms": 0.073, "formation_energy_eV_per_atom": -0.3, "structure_is_from": "the Materials Project"}], "energy_above_that_mixture_meV_per_atom": 179}, "structure": {"cell": {"a": 7.124, "b": 8.649, "c": 11.787, "alpha": 84.25, "beta": 79.31, "gamma": 82.04}, "sites": [["C", "2i", 0.0053, 0.3191, 0.424], ["C", "2i", 0.0326, 0.4723, 0.4446], ["C", "2i", 0.0836, 0.4535, 0.9627], ["C", "2i", 0.076, 0.2708, 0.3126], ["C", "2i", 0.0897, 0.7769, 0.4833], ["C", "2i", 0.1276, 0.5689, 0.3542], ["C", "2i", 0.1538, 0.7234, 0.3764], ["C", "2i", 0.1944, 0.505, 0.2475], ["C", "2i", 0.3093, 0.9849, 0.7534], ["C", "2i", 0.3269, 0.2387, 0.6745], ["C", "2i", 0.4019, 0.9214, 0.6499], ["C", "2i", 0.413, 0.1911, 0.565], ["C", "2i", 0.4136, 0.0426, 0.0379], ["C", "2i", 0.4464, 0.7572, 0.6371], ["C", "2i", 0.454, 0.028, 0.5537], ["C", "2i", 0.4636, 0.2964, 0.4662], ["H", "2i", 0.0773, 0.7223, 0.0174], ["H", "2i", 0.0596, 0.1546, 0.2908], ["H", "2i", 0.1131, 0.8931, 0.5002], ["H", "2i", 0.1487, 0.241, 0.8904], ["H", "2i", 0.2262, 0.7965, 0.3062], ["H", "2i", 0.261, 0.9088, 0.8292], ["H", "2i", 0.2719, 0.5729, 0.1757], ["H", "2i", 0.2978, 0.3624, 0.6901], ["H", "2i", 0.324, 0.2548, 0.1058], ["H", "2i", 0.4063, 0.6763, 0.7113], ["H", "2i", 0.4275, 0.4209, 0.475], ["H", "2i", 0.4483, 0.7668, 0.9872], ["N", "2i", 0.0526, 0.3127, 0.9455], ["N", "2i", 0.1688, 0.3607, 0.2278], ["N", "2i", 0.2767, 0.1385, 0.7652], ["N", "2i", 0.4297, 0.188, 0.053], ["S", "2i", 0.2191, 0.9541, 0.0954], ["S", "2i", 0.2893, 0.5293, 0.9098]], "relaxed_in": "r²SCAN+rVV10", "before_relaxation": {"source": "a measured one from the Crystallography Open Database", "space_group": "P-1", "cell": {"a": 7.255, "b": 8.779, "c": 11.882, "alpha": 85.34, "beta": 79.12, "gamma": 83.62}, "sites": [["C", "2i", 0.0102, 0.3199, 0.4237], ["C", "2i", 0.0349, 0.4715, 0.4448], ["C", "2i", 0.0817, 0.4547, 0.9621], ["C", "2i", 0.0839, 0.2709, 0.3135], ["C", "2i", 0.0863, 0.7753, 0.4845], ["C", "2i", 0.1301, 0.5675, 0.356], ["C", "2i", 0.1535, 0.7211, 0.3792], ["C", "2i", 0.1996, 0.5028, 0.2503], ["C", "2i", 0.3047, 0.9917, 0.7509], ["C", "2i", 0.325, 0.2389, 0.671], ["C", "2i", 0.3984, 0.9268, 0.6488], ["C", "2i", 0.4134, 0.1894, 0.5631], ["C", "2i", 0.4151, 0.0421, 0.0379], ["C", "2i", 0.442, 0.7644, 0.6368], ["C", "2i", 0.4527, 0.0292, 0.5533], ["C", "2i", 0.4675, 0.2906, 0.4644], ["H", "2i", 0.06, 0.713, 0.0257], ["H", "2i", 0.0665, 0.1697, 0.2975], ["H", "2i", 0.1031, 0.8777, 0.4978], ["H", "2i", 0.131, 0.257, 0.8971], ["H", "2i", 0.217, 0.786, 0.32], ["H", "2i", 0.2622, 0.9247, 0.8151], ["H", "2i", 0.2662, 0.5645, 0.1901], ["H", "2i", 0.301, 0.3463, 0.68], ["H", "2i", 0.341, 0.242, 0.0986], ["H", "2i", 0.4069, 0.6947, 0.7008], ["H", "2i", 0.4395, 0.3983, 0.4701], ["H", "2i", 0.468, 0.776, 0.9818], ["N", "2i", 0.0485, 0.3157, 0.9449], ["N", "2i", 0.1775, 0.3592, 0.2294], ["N", "2i", 0.2725, 0.1427, 0.7621], ["N", "2i", 0.4327, 0.1861, 0.0513], ["S", "2i", 0.2248, 0.9536, 0.0973], ["S", "2i", 0.2842, 0.531, 0.9091]]}}, "measured": ["Measured at 130 K: a = 7.255 Å, b = 8.779 Å, c = 11.882 Å, α = 85.34°, β = 79.12° and γ = 83.62° (Piotrkowska et al., CrystEngComm, 2008; COD 7202168). The relaxed volume is 4.4% smaller. In the measured cell, the relaxed fractional coordinates put every atom but H within 0.08 Å of its measured place, and every H within 0.22 Å. A measured place of H is often rough, above all where it was found with X-rays, which hardly see H and put it too near the atom that it is bonded to."], "notes_on_the_results": {"notes": ["DFT reaches this structure both by itself and after a learned potential has taken the relaxation's first steps. No distortion of lower symmetry was looked for, except any that an order of spins or orbitals brings, so the crystal may be unstable against one.", "The strongest bonds, judged by their lengths, form separate C₁₄H₈N₂ and C₂H₄N₂S₂ groups, and the shortest contact between those is H–N at 1.83 Å. Between atoms other than H it is N–N at 2.84 Å.", "No moments survive from a start with parallel spins.", "The band gap is indirect, from a point near k = (0.05, −0.29, 0.22) to the zone-boundary point k = (0.5, 0.5, 0). The least direct gap lies at the zone-boundary point k = (0.5, 0.5, 0). Here k is in the reciprocal axes of the conventional cell.", "In our tests on crystals of molecules, so narrow a gap in r²SCAN+rVV10 was typically 25 to 40% narrower than HSE06's, which may itself be too narrow."]}, "run_times": {"relaxation_and_ground_state": ["The learned potential PET-MAD, first guess at the structure, which DFT may not use (68 atoms): 57 s on 4 vCPUs (AMD EPYC).", "r²SCAN+rVV10 single point, 2 runs (68 atoms, spin-polarised): 12 s (18 k-points) and 18 s (12 k-points) on 16 vCPUs.", "r²SCAN+rVV10 relaxation, 5 runs (68 atoms): from 7 s (18 k-points, 2 steps) to 22 s (12 k-points, 12 steps) on 16 vCPUs (AMD EPYC), summing to 75 s.", "r²SCAN+rVV10 single point with band energies, 3 runs (68 atoms, 18 k-points): from 13 s (bands at 38 k-points) to 29 s (bands at 87 k-points) on 16 vCPUs (AMD EPYC), summing to 58 s.", "Together these used 47 vCPU-minutes."]}}